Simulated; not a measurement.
{"formula": "RbBePO4", "space_group": "Pna2_1", "property": "Bader charges", "method": {"name": "r²SCAN, with Bader's analysis of the density", "program": "our DFT code", "known_error": "In our tests on over 100 crystals, our DFT code's and VASP's mean charges of an element differed by 0.01 e in the median, and by about 0.3 e at most, in perchlorates, where our DFT code's match a calculation with all the electrons."}, "notes": ["A Bader charge is not an oxidation state: in a salt it's usually smaller, and in an alloy it also counts how the atoms share the space.", "Our own script averages the atoms' charges, and gives any maximum of the density on a bond between two like atoms of a non-metal or metalloid to those atoms.", "The remaining notes are on the crystal's structure and ground state.", "The gap in r²SCAN is typically 20 to 30% too narrow, by our tests."], "values": {"mean_charges_e": {"Rb": 0.89, "Be": 1.78, "P": 3.91, "O": -1.64}, "mean_basin_volumes_Å3": {"Rb": 25.2, "Be": 1.4, "P": 2.7, "O": 15.7}}, "structure": {"cell": {"a": 8.603, "b": 8.62, "c": 5.005}, "sites": [["Rb", "4a", 0.0033, 0.2036, 0], ["Be", "4a", 0.1782, 0.4111, 0.4923], ["P", "4a", 0.1851, 0.584, 0.9909], ["O", "4a", 0.0087, 0.5986, 0.9873], ["O", "4a", 0.2435, 0.2403, 0.414], ["O", "4a", 0.2396, 0.4612, 0.7871], ["O", "4a", 0.2418, 0.5359, 0.2706]], "relaxed_in": "r²SCAN", "starting_structure": "a calculated one from the Materials Project"}, "ground_state": {"method": "r²SCAN", "program": "our DFT code", "energy_above_hull_meV_per_atom": 0, "magnetic_order": "none"}, "run_times": {"this_property": ["Our DFT code, r²SCAN single point with Bader charges (28 atoms, 108 k-points): 53 s on 16 vCPUs (Intel Xeon)."]}}